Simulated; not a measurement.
{"material": "amorphous SiO₂/largely crystalline HfO₂ with an oxide layer of 75% Tb and 25% Ca", "family": "dipole layers between amorphous silica and largely crystalline hafnia", "design": {"dopant": "Tb", "codopant": "Ca", "share": 25}, "added_cations_1e14_per_cm2": {"Ca": 1.81, "Tb": 5.44}, "method": "Learned potentials made this structure. NEP89 quenched the two films, and PET-MAD relaxed them, and then, with every mass set to 25 u, melted the middle of the stack at 5000 K, held it at 3200 K for 4.5 ps, cooled it to 1400 K in 9 ps and then to 100 K, and relaxed it. r²SCAN in our DFT code at 500 eV (PAW, Γ point, dipole correction) then relaxed it for up to 12 steps, towards 0.12 eV/Å. Atoms tagged 0 stayed where the potentials put them, and those tagged 2 moved as one body. The undoped stacks' and crystalline oxides' values were calculated beforehand in our DFT code, with the same PAW files. A threshold shift is the vacuum step of a blank, which is the same stack with a layer of HfO₂, less this stack's. The learned potential is poor for open 4f shells, so it melted Y in place of Tb, and only the DFT relaxation tells the two apart. There Tb is trivalent, with its 4f electrons held in the core, so their levels are left out of the gap.", "check_against_measurements": "This method missed its check: for six elements, differences between mean shifts were 0.32 V off, where 0.25 was allowed and predicting no change gives 0.44. That supports a large change's direction, and not its size. The other quantities are unchecked. No measured shift was compared for Ca. No measured shift was compared for Tb.", "limits": "There is no silicon channel, gate metal or fixed charge, and the layer was put at the interface by hand. The potentials have no explicit long-range electrostatics. PET-MAD's energies favour large dipoles more than r²SCAN's do, so it probably exaggerates differences between layers. The slab's free faces can set its gap. The melt's height is fixed by an assumed volume for each oxide, which the added thickness mostly repeats.", "note": "This is one small glass. Its step scatters from glass to glass by 0.6 to 1.2 V, depending on the layer, so only the mean of many is a prediction. A state's shares are as our DFT code divides it among the atoms, and another division would give other shares.", "caution": "Some of these results are doubtful; see the notes after them.", "zero_of_the_shifts": "The blank only adds HfO₂ to HfO₂, which should shift nothing, yet its vacuum step lies 0.26 ± 0.05 V from that of the stack with no layer, for an unknown cause. So the zero of these shifts is unsure by about that much, and those from the blank were mostly more negative than the measured ones.", "threshold_shift_of_all_cells_V": {"mean": -0.544, "standard_error": 0.074, "cells": 127, "mean_from_the_stack_with_no_layer": -0.282}, "r2SCAN": {"vacuum_step_hafnia_less_silica_eV": -1.729, "slab_gap_eV": 3.837, "highest_filled_state_shares": {"Si": 0.02, "O": 0.95, "Hf": 0.01, "Tb": 0.02, "Ca": 0.0}, "lowest_empty_state_shares": {"Si": 0.0, "O": 0.4, "Hf": 0.6, "Tb": 0.0, "Ca": 0.0}, "threshold_shift_V": -0.203, "largest_force_left_eV_per_angstrom": 0.115, "dopants": {"Ca": {"effective_coordination_number": 4.03, "oxygen_bond_angstrom": 2.301, "share_of_its_oxygens_on_Si": 0.22, "share_of_its_oxygens_on_Hf": 0.89}, "Tb": {"effective_coordination_number": 4.95, "oxygen_bond_angstrom": 2.251, "share_of_its_oxygens_on_Si": 0.31, "share_of_its_oxygens_on_Hf": 0.65}}, "Si_O_Si_bridges": 43, "oxygens_on_one_Si": 10, "O_O_bonds": 0}, "structure_from_the_learned_potentials": {"cell_angstrom": [10.5, 10.5, 29.0], "elements": "Si O O O O Si Si O O O Si O Si O O Si Si O Si Si O O O O O O O Si O O Si O O O O O O O Si O Si Si O O Si O Si O O O O Si O O O O Si O O O Si O O Si O O Si O O Si Si Si O Hf Hf O O O O O O O O Hf O Hf O O O O O Hf O Hf O Hf O O O O O Hf Hf O O Hf Hf O O O O O Hf Hf O O O O Hf Hf O O O O Hf Hf O O O O Hf Hf O O Hf Hf O Hf Hf O O O Hf O Tb O Ca O Tb O Tb O O O O O Tb O Tb O Ca O Tb", "tags": "0000010110110111001010101011001011000011011001010110110111100001101001002212221211111122212121211221211122121112221111221221121112222221122122111111111111111111111", "positions_angstrom": [[2.89, 8.423, 5.725], [7.888, 6.806, 6.073], [8.286, 2.009, 7.052], [9.665, 8.575, 5.577], [4.387, 8.602, 5.15], [9.505, 0.542, 12.412], [6.776, 9.222, 8.607], [4.178, 3.365, 9.81], [7.393, 9.538, 14.799], [8.072, 8.752, 7.743], [0.436, 8.83, 13.85], [10.445, 6.055, 10.367], [1.938, 3.24, 6.792], [7.353, 0.006, 9.427], [8.612, 3.556, 12.831], [9.246, 5.108, 9.804], [1.843, 8.073, 8.266], [3.144, 2.26, 6.313], [7.684, 4.807, 12.436], [1.388, 6.0, 6.267], [6.348, 2.139, 10.44], [4.971, 0.527, 5.56], [2.082, 8.959, 13.508], [1.742, 9.541, 5.368], [9.755, 3.554, 9.739], [8.966, 5.626, 8.262], [8.006, 5.211, 10.845], [5.4, 3.378, 13.76], [0.643, 9.047, 7.725], [0.4, 2.81, 6.488], [0.089, 2.176, 9.945], [2.182, 4.626, 6.029], [5.528, 10.359, 11.367], [9.858, 1.385, 13.721], [7.006, 9.18, 5.315], [5.868, 2.868, 6.004], [1.496, 6.551, 7.798], [10.315, 5.756, 5.97], [2.943, 7.772, 12.758], [6.085, 8.325, 9.825], [8.16, 8.385, 6.148], [6.844, 0.666, 10.805], [6.098, 4.305, 12.612], [10.125, 0.452, 6.097], [8.85, 5.644, 6.638], [1.592, 2.581, 10.565], [0.329, 9.528, 6.187], [1.891, 7.859, 9.845], [4.987, 1.571, 8.064], [10.076, 1.144, 11.045], [1.791, 6.819, 12.143], [9.874, 1.693, 7.069], [10.446, 7.373, 14.202], [6.27, 8.293, 12.647], [2.157, 7.042, 5.29], [3.919, 8.295, 11.564], [5.485, 8.676, 11.332], [2.434, 5.174, 10.329], [0.42, 9.741, 15.21], [5.635, 9.435, 7.48], [4.702, 1.822, 6.471], [6.578, 3.609, 8.366], [3.113, 8.473, 7.342], [1.478, 6.451, 10.617], [10.061, 9.537, 12.648], [1.97, 3.516, 8.377], [2.594, 3.658, 9.836], [10.328, 1.296, 8.554], [8.047, 4.34, 6.174], [5.498, 2.687, 9.177], [7.188, 3.207, 6.896], [5.518, 9.542, 5.866], [3.531, 2.182, 22.022], [0.03, 0.711, 23.416], [3.474, 5.933, 15.514], [7.026, 2.181, 22.027], [5.275, 4.669, 23.792], [5.281, 7.11, 23.843], [5.288, 8.729, 20.137], [5.282, 9.918, 23.789], [0.273, 3.798, 18.05], [9.265, 4.016, 15.815], [2.204, 7.357, 16.489], [3.734, 10.194, 19.716], [3.765, 6.609, 18.722], [0.084, 4.927, 19.693], [0.027, 4.709, 21.835], [0.025, 7.433, 22.03], [0.036, 9.96, 21.831], [8.752, 8.729, 20.194], [1.783, 9.916, 23.786], [1.828, 7.556, 18.476], [3.528, 4.71, 21.837], [3.385, 4.856, 19.724], [0.028, 2.184, 22.029], [7.163, 4.7, 19.696], [1.774, 9.077, 20.023], [3.528, 7.43, 22.033], [8.776, 4.669, 23.791], [8.871, 3.52, 20.182], [7.033, 7.429, 22.024], [1.855, 2.486, 17.974], [8.696, 7.423, 18.428], [8.839, 5.976, 19.834], [1.782, 1.857, 23.839], [3.531, 0.711, 23.414], [7.032, 10.043, 19.746], [8.774, 7.113, 23.85], [6.69, 6.442, 18.725], [4.389, 2.218, 13.269], [7.087, 3.525, 18.142], [3.534, 9.955, 21.832], [7.029, 5.963, 23.419], [8.777, 3.299, 22.318], [5.223, 3.921, 20.12], [10.28, 8.928, 18.099], [4.397, 10.085, 15.044], [8.539, 7.303, 16.425], [7.027, 0.713, 23.418], [8.778, 8.549, 22.315], [5.52, 0.742, 19.436], [1.776, 4.665, 23.791], [8.782, 9.922, 23.783], [1.716, 6.155, 19.976], [8.596, 2.657, 14.646], [1.778, 8.546, 22.315], [0.091, 6.428, 18.07], [3.115, 1.38, 19.03], [3.348, 3.953, 17.935], [5.276, 1.862, 23.845], [5.278, 3.301, 22.317], [5.281, 8.547, 22.316], [1.772, 7.108, 23.845], [7.029, 9.959, 21.834], [0.024, 5.961, 23.421], [5.319, 7.731, 18.048], [1.794, 3.574, 20.177], [1.779, 3.299, 22.315], [3.526, 5.961, 23.422], [0.429, 1.144, 18.542], [8.776, 1.862, 23.844], [7.03, 4.707, 21.836], [10.341, 10.161, 19.67], [8.575, 0.724, 19.421], [6.864, 7.439, 14.601], [3.76, 6.954, 13.874], [5.125, 2.503, 18.104], [8.545, 1.326, 16.279], [5.851, 0.267, 13.807], [4.546, 4.28, 14.846], [9.0, 2.488, 18.016], [3.552, 9.135, 17.996], [6.56, 2.453, 14.527], [7.848, 0.581, 12.093], [7.11, 8.973, 18.026], [5.227, 6.999, 16.228], [8.952, 9.733, 16.183], [2.275, 1.596, 16.253], [10.386, 5.893, 15.757], [7.897, 5.974, 13.507], [2.526, 2.851, 14.419], [1.834, 4.862, 15.226], [2.595, 9.832, 15.928]]}, "structure_after_r2SCAN": {"cell_angstrom": [10.5, 10.5, 29.0], "elements": "Si O O O O Si Si O O O Si O Si O O Si Si O Si Si O O O O O O O Si O O Si O O O O O O O Si O Si Si O O Si O Si O O O O Si O O O O Si O O O Si O O Si O O Si O O Si Si Si O Hf Hf O O O O O O O O Hf O Hf O O O O O Hf O Hf O Hf O O O O O Hf Hf O O Hf Hf O O O O O Hf Hf O O O O Hf Hf O O O O Hf Hf O O O O Hf Hf O O Hf Hf O Hf Hf O O O Hf O Tb O Ca O Tb O Tb O O O O O Tb O Tb O Ca O Tb", "tags": "0000010110110111001010101011001011000011011001010110110111100001101001002212221211111122212121211221211122121112221111221221121112222221122122111111111111111111111", "positions_angstrom": [[2.89, 8.423, 5.725], [7.888, 6.806, 6.073], [8.286, 2.009, 7.052], [9.665, 8.575, 5.577], [4.387, 8.602, 5.15], [9.453, 0.545, 12.376], [6.776, 9.222, 8.607], [4.185, 3.377, 9.8], [7.546, 9.81, 14.647], [8.072, 8.752, 7.743], [0.61, 8.935, 13.718], [10.475, 6.058, 10.392], [1.938, 3.24, 6.792], [7.332, 0.06, 9.339], [8.661, 3.678, 12.746], [9.273, 5.139, 9.788], [1.843, 8.073, 8.266], [3.144, 2.26, 6.313], [7.707, 4.925, 12.361], [1.388, 6.0, 6.267], [6.342, 2.178, 10.445], [4.971, 0.527, 5.56], [2.222, 9.024, 13.294], [1.742, 9.541, 5.368], [9.77, 3.583, 9.711], [8.966, 5.626, 8.262], [7.999, 5.288, 10.773], [5.464, 3.527, 13.748], [0.643, 9.047, 7.725], [0.4, 2.81, 6.488], [0.098, 2.208, 9.93], [2.182, 4.626, 6.029], [5.471, 10.392, 11.242], [9.651, 1.324, 13.77], [7.006, 9.18, 5.315], [5.868, 2.868, 6.004], [1.496, 6.551, 7.798], [10.315, 5.756, 5.97], [3.06, 7.721, 12.733], [6.17, 8.313, 9.834], [8.16, 8.385, 6.148], [6.813, 0.683, 10.716], [6.138, 4.41, 12.562], [10.125, 0.452, 6.097], [8.85, 5.644, 6.638], [1.602, 2.606, 10.564], [0.329, 9.528, 6.187], [1.884, 7.87, 9.849], [4.987, 1.571, 8.064], [10.072, 1.261, 11.095], [1.898, 6.742, 12.154], [9.874, 1.693, 7.069], [10.619, 7.498, 14.135], [6.328, 8.507, 12.652], [2.157, 7.042, 5.29], [4.024, 8.152, 11.489], [5.529, 8.704, 11.304], [2.464, 5.192, 10.282], [0.653, 9.931, 15.008], [5.635, 9.435, 7.48], [4.702, 1.822, 6.471], [6.578, 3.609, 8.366], [3.113, 8.473, 7.342], [1.512, 6.458, 10.623], [10.135, 9.591, 12.557], [1.97, 3.516, 8.377], [2.605, 3.669, 9.821], [10.328, 1.296, 8.554], [8.047, 4.34, 6.174], [5.497, 2.697, 9.166], [7.188, 3.207, 6.896], [5.518, 9.542, 5.866], [3.809, 2.878, 21.805], [0.308, 1.408, 23.198], [3.676, 6.113, 15.683], [7.304, 2.878, 21.81], [5.553, 5.365, 23.575], [5.559, 7.806, 23.626], [5.557, 9.452, 19.929], [5.56, 10.615, 23.571], [0.543, 4.451, 17.795], [9.482, 4.22, 15.661], [2.495, 7.714, 16.453], [4.016, 10.885, 19.467], [4.077, 7.278, 18.71], [0.34, 5.534, 19.498], [0.305, 5.406, 21.618], [0.303, 8.129, 21.813], [0.314, 10.657, 21.614], [9.034, 9.382, 19.987], [2.061, 10.612, 23.569], [2.055, 8.161, 18.366], [3.806, 5.406, 21.62], [3.666, 5.477, 19.519], [0.306, 2.88, 21.812], [7.414, 5.341, 19.494], [2.061, 9.755, 19.856], [3.807, 8.127, 21.816], [9.054, 5.365, 23.574], [9.145, 4.157, 19.959], [7.311, 8.125, 21.807], [2.129, 3.107, 17.65], [8.94, 8.02, 18.304], [9.09, 6.597, 19.705], [2.061, 2.554, 23.622], [3.809, 1.408, 23.196], [7.308, 10.699, 19.502], [9.052, 7.81, 23.633], [6.934, 7.115, 18.644], [4.435, 2.389, 13.244], [7.366, 4.228, 17.894], [3.813, 10.652, 21.615], [7.307, 6.659, 23.202], [9.055, 3.995, 22.1], [5.491, 4.544, 19.902], [10.615, 9.518, 17.917], [4.595, 10.042, 14.946], [8.746, 7.71, 16.327], [7.306, 1.41, 23.201], [9.056, 9.245, 22.098], [5.819, 1.369, 19.026], [2.054, 5.362, 23.574], [9.06, 10.618, 23.566], [1.977, 6.767, 19.818], [8.638, 2.867, 14.578], [2.056, 9.243, 22.098], [0.317, 7.022, 17.972], [3.453, 2.099, 18.723], [3.629, 4.708, 17.607], [5.554, 2.558, 23.628], [5.556, 3.998, 22.1], [5.56, 9.243, 22.099], [2.05, 7.804, 23.628], [7.307, 10.655, 21.617], [0.302, 6.658, 23.204], [5.558, 8.332, 17.852], [2.071, 4.215, 19.938], [2.057, 3.996, 22.098], [3.804, 6.657, 23.205], [0.747, 1.802, 18.349], [9.054, 2.558, 23.627], [7.308, 5.403, 21.619], [10.633, 10.798, 19.455], [8.884, 1.368, 19.305], [7.066, 7.661, 14.572], [3.859, 6.995, 13.91], [5.446, 3.162, 17.697], [8.582, 1.702, 16.3], [5.924, 0.387, 13.664], [4.692, 4.432, 14.88], [9.255, 3.076, 17.833], [3.762, 9.732, 17.821], [6.618, 2.614, 14.514], [7.829, 0.55, 11.982], [7.398, 9.56, 17.818], [5.464, 7.267, 16.209], [9.149, 10.171, 15.934], [2.466, 2.03, 16.012], [10.578, 6.137, 15.806], [7.93, 6.112, 13.402], [2.565, 3.264, 14.165], [2.009, 5.101, 15.296], [2.756, 10.204, 15.775]]}, "notes_on_the_results": {"known_limit": "Where our DFT code holds a lanthanide's 4f shell in the core, it uses pslibrary's PAW files with an added f projector. That projector was set by agreement with VASP, so a repeat in VASP isn't wholly independent. "}, "run_times": ["melt and quench of 2 cells with the learned potential PET-MAD, 64 runs (163 atoms): 2,043 to 5,479 s each on 4 vCPUs (AMD EPYC, Intel Xeon).", "r²SCAN relaxation in our DFT code, 127 runs (163 atoms): 131 to 1,026 s each on 16 vCPUs (AMD EPYC, Intel Xeon).", "HSE06 single point in our DFT code, 4 runs (163 atoms): 568 to 912 s each on 16 vCPUs (AMD EPYC, Intel Xeon)."]}